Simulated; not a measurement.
{"formula": "YPtSb", "space_group": "F-43m", "property": "point defect", "of": {"defect": "Pt vacancy"}, "method": {"name": "r²SCAN supercell at one k-point, searched from several starting structures in PBEsol, corrected for its size, and set against HSE06's band edges", "program": "VASP 6.6.1, with our DFT code for the band edges and the permittivity, and pydefect 0.10.1 for the correction", "known_error": "This sort of defect wasn't checked systematically, but donors' levels deeper than 0.1 eV were 0.4 eV from measured ones on average, and anion vacancies' 0.6 eV; formation energies were 0.5 eV off for Schottky and Frenkel pairs, nearly all in halides, and a like calculation of neutral oxygen vacancies was 0.8 eV off."}, "notes": ["The remaining notes are on the crystal's structure and ground state.", "The ground state's two gaps alone don't show whether spin–orbit coupling has inverted the bands.", "With spin–orbit coupling a gap in r²SCAN is usually too narrow, unless the bands are inverted, so it needn't be nearer the real one than the gap without."], "caution": "Some of these results are doubtful; see the notes after them.", "values": {"host_band_gap_eV": 0.79, "stable_charges": [0], "transition_levels": [], "formation_energy_with_fermi_level_at_valence_band_top_eV": {"0": 0.46}, "formation_energy_with_fermi_level_in_mid_gap_eV": 0.46, "growth_for_these_energies": {"favours_the_defect": "most", "chemical_potentials_from_elements_at_0_K_eV": {"Pt": -1.27}, "in_equilibrium_with": ["solid YSb from the Materials Project"]}, "opposite_growth": {"chemical_potentials_from_elements_at_0_K_eV": {"Pt": -0.38}, "in_equilibrium_with": ["solid PtSb₂ from the Materials Project", "solid YPt₃ from the Materials Project"], "adds_to_formation_energy_eV": 0.89}}, "structure": {"cell": {"a": 6.585}, "sites": [["Y", "4a", 0, 0, 0], ["Pt", "4c", 0.25, 0.25, 0.25], ["Sb", "4b", 0.5, 0.5, 0.5]], "relaxed_in": "r²SCAN", "starting_structure": "a measured one from the Crystallography Open Database"}, "ground_state": {"method": "r²SCAN", "program": "our DFT code", "energy_above_hull_meV_per_atom": 0, "magnetic_order": "none"}, "notes_on_the_results": {"notes": ["Charges from +2 to −2 were calculated, in a supercell of 48 atoms whose images lie 11.4 Å apart. There, at one mean-value k-point, away from Γ, VASP relaxed ten defect structures with PBEsol, and then, with r²SCAN, the best at each charge that the defect held. A relaxation stops, often at its first step in the second functional, once it is predicted to gain under 4 meV more in the first or 8 meV in the second, and that gain is counted. One that runs out of steps may have up to 50 meV left. The size correction (after Kumagai and Oba) uses a static permittivity of 19.3. Across a direct gap of only 0.46 eV that permittivity may be too large, and so the correction too small.", "Aligned by the mean electrostatic potential, HSE06's valence-band top lies 0.14 eV below r²SCAN's, and its conduction-band bottom 0.21 eV above r²SCAN's, whose gap is 0.44 eV with the supercell's settings. These values leave out spin–orbit coupling, which narrows the ground state's gap by 0.21 eV. Unless it is said below, a deep level stays put while those edges move, so its depth changes by that edge's shift.", "The defect is neutral at every Fermi level, with no level in the gap.", "At a charge of 0, its 4 nearest Y (at first 2.85 Å away) move about 0.15 Å inwards, and its 4 nearest Sb (at first 2.85 Å away) move about 0.05 Å outwards.", "The remaining notes are on the crystal's structure and ground state.", "Without spin–orbit coupling, a narrow gap in r²SCAN of a compound of Sb, Te, Hg or Tl can be too wide as well as too narrow."]}, "run_times": {"this_property": ["Our DFT code, r²SCAN single point (3 atoms, 5×5×5 k-mesh): 6 s on 4 vCPUs (AMD EPYC).", "Our DFT code, HSE06 single point (3 atoms, 6×6×6 k-mesh): 9 s on 16 vCPUs (AMD EPYC).", "Our DFT code, r²SCAN single point with band energies (3 atoms, 7×7×7 k-mesh, bands at 4 k-points): 5 s on 4 vCPUs (AMD EPYC).", "Our DFT code, r²SCAN DFPT Γ-point phonons, permittivity and Born charges with their ground state (3 atoms, 8×8×8 k-mesh, further k-points of its own for the field's response): 38 s on 4 vCPUs (AMD EPYC).", "pydefect, finite-size charge corrections, 8 runs: 2 to 3 s each on 4 vCPUs, summing to 20 s.", "Its runs, timed or not, include those on the perfect crystal, and any on an element, but not those behind its hull of competing phases."]}}